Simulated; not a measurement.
{"formula": "InGaAs2", "space_group": "I-42d", "property": "point defect", "of": {"defect": "interstitial Ga"}, "method": {"name": "HSE06 supercell at one k-point, with the atoms held where r²SCAN+rVV10 left them after a search in PBEsol, and corrected for its size", "program": "VASP 6.6.1, with our DFT code for the band gap and the permittivities, and pydefect 0.10.1 for the correction", "known_error": "This sort of defect wasn't checked systematically, but donors' levels deeper than 0.1 eV were 0.3 eV from measured ones on average, and anion vacancies' 0.5 eV."}, "notes": ["Charges from +3 to −1 were calculated, in a supercell of 48 atoms whose images lie 11.0 Å apart. There, at one mean-value k-point, away from Γ, VASP relaxed nine defect structures with PBEsol, and then, with r²SCAN+rVV10, the best at each charge that the defect held. A relaxation stops, often at its first step in the second functional, once it is predicted to gain under 4 meV more in the first or 8 meV in the second, and that gain is counted. One that runs out of steps may have up to 50 meV left. The size correction (after Kumagai and Oba) uses a static permittivity of 13.8 to 13.9 by axis, from our DFT code's perturbation theory with r²SCAN. That functional gives this crystal a direct gap of only 0.53 eV, so the permittivity is a rough one, from a coarse k-mesh that avoids the points of high symmetry.", "Each charge's spin was chosen in PBEsol, at a k-point that splits degenerate levels, so a higher one may be the true one. Only its likeliest places were calculated, so a lower one may have been missed. Only the nearest neighbours are listed, so longer bonds may be left out.", "A shallow level's depth isn't the hybrid's own, since the model takes its mass and permittivity from the study in r²SCAN."], "caution": "Some of these results are doubtful; see the notes after them.", "structure": {"cell": {"a": 5.875, "c": 11.654}, "sites": [["In", "4a", 0, 0, 0], ["Ga", "4b", 0, 0, 0.5], ["As", "8d", 0.2757, 0.25, 0.125]], "relaxed_in": "r²SCAN+rVV10", "starting_structure": "a calculated one from the Alexandria database"}, "values": {"host_band_gap_eV": 0.86, "stable_charges": [1, 0], "further_charges_may_be_stable": true, "transition_levels": [{"charges": "+1/0", "above_valence_band_eV": 0.86, "below_conduction_band_eV": 0.0, "kind": "shallow donor"}]}, "ground_state": {"method": "r²SCAN+rVV10", "program": "our DFT code", "energy_above_hull_meV_per_atom": 8, "magnetic_order": "none"}, "notes_on_the_results": {"notes": ["VASP then ran HSE06 on four of the defect's structures and on the perfect cell, with the atoms held. Those are the states that were stable in r²SCAN or might become so, and the hybrid hasn't tested any other charge. The valence-band top is the perfect cell's highest level, moved by r²SCAN's step from its k-point to the true top, and the gap of 0.9 eV is HSE06's by our DFT code.", "A charge of +2 or +3 isn't counted, since its last carriers may belong to the host, and stay near the defect only in so small a cell. But it may be a real state of the defect.", "As the Fermi level rises through the gap, the defect's charge seems to go from +3 to +2, then +1, then 0. (+3/+2) isn't settled, and came out 0.01 eV above the valence-band top and 0.85 eV below the conduction-band bottom. (+2/+1) isn't settled, and came out 0.17 eV above the valence-band top and 0.69 eV below the conduction-band bottom. (+1/0) is shallow: no deeper state of its electron was found, and a hydrogen-like model with a calculated band mass of 0.058 free-electron masses binds it by under 0.01 eV. No negative state was found to be stable in the gap.", "Counting from the valence-band top, the study from r²SCAN+rVV10's energies, in the same gap, has (+1/0) shallow, under 0.01 eV from the conduction-band bottom by a hydrogen-like model.", "At a charge of +3, it has 4 As at 2.52 to 2.55 Å, 1 In at 3.00 Å and 1 Ga at 3.04 Å. At a charge of +2, with one unpaired electron and 33% of the atoms' spin on one Ga, it has 4 As at 2.57 to 2.59 Å, 3 In at 3.01 to 3.09 Å and 3 Ga at 3.01 to 3.10 Å. At a charge of +1, it has 2 Ga at 2.70 Å, 2 In at 2.80 Å and 6 As at 2.85 to 3.07 Å.", "That near the valence-band top, and at so high a charge, (+3/+2) and (+2/+1) may not lie in the gap at all, given the error of the correction for the cell's size.", "The remaining notes are on the crystal's structure and ground state.", "Only estimates put some other structures of this formula higher, so one may still be lower. They rest partly on a stored DFT result in our DFT code's r²SCAN, shifted by a fit to the scale of our DFT code's r²SCAN+rVV10, and partly on a structure that a learned potential relaxed, and DFT didn't.", "At its size, the gap in r²SCAN+rVV10 is typically 20 to 40% too narrow, by our tests, and can be under half the real one."]}, "run_times": {"this_property": ["Our DFT code, r²SCAN single point, 2 runs (8 atoms): 7 s (75 k-points) and 13 s (200 k-points) on 4 vCPUs (AMD EPYC).", "Our DFT code, r²SCAN single point with band energies, 3 runs (8 atoms): from 10 s (5×5×5 k-mesh, bands at 4 k-points) to 21 s (147 k-points, bands at 70 k-points) on 4 vCPUs (AMD EPYC), summing to 42 s.", "Our DFT code, HSE06 single point (8 atoms, 75 k-points): 31 s on 16 vCPUs (AMD EPYC).", "Our DFT code, r²SCAN DFPT permittivity and Born charges with their ground state (8 atoms, 75 k-points): 9.6 min on 4 vCPUs (AMD EPYC).", "Our DFT code, r²SCAN DFPT Γ-point phonons with their ground state (8 atoms, 75 k-points): 8.4 min on 16 vCPUs (AMD EPYC).", "pydefect, finite-size charge corrections, 15 runs: 2 to 3 s each on 4 vCPUs (AMD EPYC), summing to 33 s.", "Its runs, timed or not, include those on the perfect crystal, and the semilocal search for the defect's structures."]}}